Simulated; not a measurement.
{"formula": "La6Ge2Te3Se", "space_group": "C2/m", "property": "surface energy and work function", "of": {"face": "(0 0 1)", "termination": "half a plane of Se, with La at 0.88 Å beneath it as cut"}, "method": {"name": "r²SCAN+rVV10 on a slab", "program": "dft", "known_error": "In our r²SCAN tests, work functions were 0.2 eV too low on average and up to 0.7 (37 faces of 16 crystals), and five elements' mean surface energies within 21% of measurement; compounds' are untested."}, "notes": ["The surface stress is rough: in our test on one face of a metal, it went from 0.8 to 1.9 N/m with the mesh and the thickness.", "The cut leaves half of one plane on each side, and a face that ends in a whole plane can have very different values.", "The slab is bare and stoichiometric. A learned potential (PET-OMat) chose its cut and starting positions, from which r²SCAN+rVV10 relaxed it. A reconstruction may have been missed, and no other thickness was tried.", "The values leave out spin–orbit coupling."], "structure": {"cell": {"a": 19.65, "b": 4.459, "c": 9.03, "beta": 104.49}, "sites": [["La", "4i", 0.1642, 0, 0.6008], ["La", "4i", 0.1724, 0, 0.069], ["La", "4i", 0.4923, 0, 0.2571], ["Ge", "4i", 0.3348, 0, 0.1702], ["Te", "2a", 0, 0, 0], ["Te", "4i", 0.3353, 0, 0.6664], ["Se", "2c", 0, 0, 0.5]], "relaxed_in": "r²SCAN+rVV10", "starting_structure": "a calculated one from the Alexandria database", "slab": {"atoms": 48, "thickness_A": 17.5, "surface_cell": {"a": 4.46, "b": 19.65, "gamma": 90.0}}}, "values": {"surface_energy_J_per_m2": 1.04, "work_function_eV": 3.31, "tensile_surface_stress_averaged_over_directions_N_per_m": 0.3, "outer_atoms_move_out_from_slab_middle_A": {"Se": -0.13}}, "ground_state": {"method": "r²SCAN+rVV10", "program": "dft", "energy_above_hull_meV_per_atom": 9, "magnetic_order": "none"}, "notes_on_the_results": {"notes": ["The cut breaks 9.1 La–Te (3.29 Å) and 6.8 La–Se (3.10 to 3.12 Å) bonds per nm², for the two new faces together.", "Another cut of this face gives 1.05 J/m², as the mean of its two sides."]}, "run_times": {"this_property": ["The learned potential PET-OMat, first guess at the structure, which DFT may not use (12 atoms): 7 s on 4 vCPUs (Intel Xeon).", "The learned potential PET-OMat, screening and relaxations of candidate slabs, 3 runs (at most 112 atoms): from 50 s (1 face) to 3.8 min (16 faces) on 16 vCPUs, summing to 5.5 min.", "r²SCAN+rVV10 relaxation in a fixed cell, 5 runs (cell with vacuum): from 39 s (24 atoms, 36 k-points, 4 steps) to 2.5 min (24 atoms, 36 k-points, 5 steps) on 16 vCPUs, summing to 6.6 min.", "r²SCAN+rVV10 single point, 9 runs: from 54 s (24 atoms, 78 k-points, cell with vacuum) to 2.9 min (48 atoms, 30 k-points, cell with vacuum) on 16 vCPUs, summing to 18 min.", "Together these used 8.0 vCPU-hours.", "These runs were for 5 cuts of its faces together."]}}